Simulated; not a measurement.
{"what": "The passage of one Ta atom through monolayer 1H-WS₂ with a vacancy of one W and three of its S neighbours (cut from the upper face).", "series": ["Metals through monolayer 1H-WS₂ with a vacancy of one W and three of its S neighbours (cut from the upper face) (the metal changes)", "Ta through openings in monolayer 1H-WS₂ (the opening changes)"], "method": "Plane-wave PAW DFT in our DFT code, with a smooth cutoff about 330 eV, Gaussian smearing of 0.01 eV, a dipole correction and a search for lower electronic states at each minimum and top. Structures, and every value that names no other method, are from r²SCAN+rVV10 on Γ alone, at its own lattice constant. The values of HSE06+rVV10, rev-vdW-DF2, RPBE are single points at those structures, and not their own minima or saddles. HSE06's rVV10 has our DFT code's own fitted damping. RPBE has no dispersion. Each value under energies includes the change that r²SCAN+rVV10 gave on a Γ-centred 3×3 k-mesh. The periodic cell is neutral, with one guest, and the sheet free-standing, with no substrate, metal film or field. Energies are static, with no zero-point or thermal terms, and with collinear spin and no spin–orbit coupling.", "search": "The learned potential PET-MAD-S 1.6 proposed the structures: it dropped the atom on up to ten spots of each face (or of one, where they're alike) and put it at 16 random places in the sheet, all within 2.4 Å of the defect's middle. The minima and tops given here were then relaxed in r²SCAN+rVV10, with every atom free and the cell fixed, the tops by a climbing elastic band. The atom was also dropped into the widest channel, and straight over the potential's best landing, in r²SCAN+rVV10 itself. The path is the lowest over all those hops, which may be joined through copies by symmetry. Hops that looked far lower than the highest weren't climbed. No path was tried on which the atom stays behind in place of one of the sheet's, so a lower route may exist.", "lab_check": "The barriers are unchecked, as we found no measured one for a metal's passage through a known opening. Against related measurements, mostly on supported sheets or bulk crystals, r²SCAN+rVV10 missed two of our marks. Taking a top under the free atom's energy plus 0.3 eV as passable, it gave 4 of 5 reported outcomes (3 of them inferred with DFT's help), but not the only one that was blocked, Au at bilayer silica. For K on graphene it gave a binding 46% (0.46 eV) stronger, and a height just over 7% lower, than those on graphite, against marks of 25% and 7%. It met our marks on 6 bond lengths in graphene's holes (1.2% off on average; 4 are EXAFS fits of N-doped carbon powders) and on adatoms' sites and magnetism (5 of 6 right, but not Co's site).", "known_errors": "The search can miss a lower path or minimum. A second one, with other random starts and twice the effort, moved 5 of 58 random cases' barriers by over 0.1 eV: one down by 0.4 eV (53%), and four up by 8 to 14%. Another learned potential led DFT to a barrier over 0.1 eV lower in 2 of 27 (by 4 to 5%), and to such a deeper minimum in 1 of 28 (by 7% of its binding). Cells about twice as large moved 10 barriers by 0.05 eV on average (1.5% of their mean, but 45% of the smallest), and their binding energies by up to 7%, though the cases that depend most on the k-mesh weren't among them. In 4 cases VASP, on the same structures, differed by up to 0.02 eV in the barrier (at most 8%) and up to 0.13 eV in the binding energy (29% of that one).", "definitions": "A minimum counts if the guest has pulled none of the sheet's atoms from its place and lies within 3.2 Å of the defect's axis, or else only where no other was found. A landing is the lowest such one that an atom dropped from that side relaxed into, which can lie within the sheet, or at which the proposed paths stopped at over 2.1 Å from the middle on that side, if the way from there has the same top. A barrier is the path's top over that landing, so it leaves out the energy to get away again afterwards. The binding energy is the free atom's and the empty sheet's, less that of the deepest minimum that counts, which needn't lie on the path. A height is over the sheet's middle plane, as that lies about the atom. The solid metal is bcc Ta.", "empty_sheet": {"cell": "W26S51", "unstrained_lattice_constant_A": 3.17, "faces_are_alike": false, "widest_straight_channel_radius_to_the_nuclei_A": 1.7, "cell_moment_muB": {"r²SCAN+rVV10": 0.0, "HSE06+rVV10": 0.0, "rev-vdW-DF2": 0.0, "RPBE": 0.0}, "highest_filled_and_lowest_empty_level_from_the_upper_vacuum_eV": {"r²SCAN+rVV10": [-5.67, -4.69], "HSE06+rVV10": [-5.92, -4.55]}, "about": "This is the lowest form that was found from starts near the plain cut. One whose atoms have hopped to other sites could be lower.", "largest_move_as_the_opening_relaxed_A": 2.45, "rebuilt": "Its lowest form that was found, which is used here, has moved one S from a height of -1.6 to 0.8 Å."}, "free_atom_moment_muB": {"r²SCAN+rVV10": 3.0, "HSE06+rVV10": 3.0, "rev-vdW-DF2": 3.0, "RPBE": 3.0}, "outcome": "A negative barrier means that those single points put the top's structure under the landing's, so that they show no barrier at that structure. In r²SCAN+rVV10 the opening holds the atom 7.8 eV more tightly than the perfect sheet does, so getting away costs more than passing.", "energies": {"barrier_from_above_eV": {"r²SCAN+rVV10": 0.03, "HSE06+rVV10": 0.05, "rev-vdW-DF2": 0.0, "RPBE": -0.02}, "barrier_from_below_eV": {"r²SCAN+rVV10": 0.94, "HSE06+rVV10": 0.99, "rev-vdW-DF2": 0.98, "RPBE": 1.03}, "binding_energy_eV": {"r²SCAN+rVV10": 10.14, "HSE06+rVV10": 10.34, "rev-vdW-DF2": 10.04, "RPBE": 9.27}, "top_over_the_free_atom_eV": {"r²SCAN+rVV10": -9.2, "HSE06+rVV10": -9.35, "rev-vdW-DF2": -9.06, "RPBE": -8.24}, "deepest_minimum_over_the_solid_metal_eV": {"r²SCAN+rVV10": -1.83}, "top_over_the_solid_metal_eV": {"r²SCAN+rVV10": -0.89}, "deepest_minimum_over_an_adatom_on_the_perfect_sheet_eV": {"r²SCAN+rVV10": -7.78, "HSE06+rVV10": -8.17, "rev-vdW-DF2": -7.81, "RPBE": -7.72}, "top_over_an_adatom_on_the_perfect_sheet_eV": {"r²SCAN+rVV10": -6.84, "HSE06+rVV10": -7.19, "rev-vdW-DF2": -6.82, "RPBE": -6.69}}, "agreement": {"barrier_from_above": "The 4 functionals span 0.07 eV, and differ in sign.", "binding_energy": "The 4 functionals span 1.07 eV (11% of r²SCAN+rVV10's value), and agree on the sign.", "top_over_the_free_atom": "The 4 functionals span 1.11 eV (12% of r²SCAN+rVV10's value), and agree on the sign."}, "landing_from_above": {"height_A": 0.29, "nearest_neighbours_A": {"S": [2.42, 2.42, 2.43, 2.61], "W": [2.69, 2.69, 3.24, 3.24]}, "guest_hirshfeld_moment_muB": 0.13, "guest_bader_charge_e": 1.39, "largest_move_of_a_sheet_atom_A": 0.41, "cell_moment_muB": {"r²SCAN+rVV10": 1.0, "HSE06+rVV10": 1.0, "rev-vdW-DF2": 1.0, "RPBE": 1.0}, "highest_filled_and_lowest_empty_level_from_the_upper_vacuum_eV": {"r²SCAN+rVV10": [-5.42, -5.09], "HSE06+rVV10": [-5.69, -5.03]}}, "landing_from_below": {"height_A": -0.17, "nearest_neighbours_A": {"S": [2.37, 2.37, 2.4], "W": [3.01, 3.01, 3.11, 3.11, 3.16, 3.16]}, "guest_hirshfeld_moment_muB": 0.08, "guest_bader_charge_e": 1.36, "largest_move_of_a_sheet_atom_A": 0.73, "cell_moment_muB": {"r²SCAN+rVV10": 1.0, "HSE06+rVV10": 1.0, "rev-vdW-DF2": 1.0, "RPBE": 1.0}, "highest_filled_and_lowest_empty_level_from_the_upper_vacuum_eV": {"r²SCAN+rVV10": [-5.85, -5.69], "HSE06+rVV10": [-6.11, -5.68]}}, "top_of_the_path": {"height_A": 0.27, "nearest_neighbours_A": {"S": [2.42, 2.42, 2.43, 2.63], "W": [2.7, 2.73, 3.15, 3.29]}, "guest_hirshfeld_moment_muB": 0.1, "guest_bader_charge_e": 1.41, "largest_move_of_a_sheet_atom_A": 0.49, "cell_moment_muB": {"r²SCAN+rVV10": 1.0, "HSE06+rVV10": 1.0, "rev-vdW-DF2": 1.0, "RPBE": 1.0}, "highest_filled_and_lowest_empty_level_from_the_upper_vacuum_eV": {"r²SCAN+rVV10": [-5.4, -5.15], "HSE06+rVV10": [-5.66, -5.04]}, "energy_of_bending_the_sheet_alone_eV": 1.26}, "path": {"about": "From above to below, in r²SCAN+rVV10, without the finer mesh. Energies count from the landing from above, and the images' include the smearing's entropy.", "steps": [{"minimum_eV": 0.0, "height_A": 0.29, "nearest_neighbours_A": {"S": [2.42, 2.42, 2.43, 2.61], "W": [2.69, 2.69, 3.24, 3.24]}}, {"hop": "climbed", "top_eV": 0.03, "images_height_A": [0.29, 0.27, 0.13, -0.05, -0.17], "images_eV": [0.0, 0.03, -0.26, -0.69, -0.9], "images_cell_moment_muB": [1.0, 1.0, 1.0, 1.0, 1.0]}, {"minimum_eV": -0.9, "height_A": -0.17, "nearest_neighbours_A": {"S": [2.37, 2.37, 2.4], "W": [3.01, 3.01, 3.11, 3.11, 3.16, 3.16]}}], "crosses_this_far_from_the_axis_A": 0.2}, "structures": {"about": "Cartesian positions in Å, from r²SCAN+rVV10, of the guest and of 24 of the sheet's atoms about its way.", "cell": [[14.265, 8.236, 0.0], [-14.265, 8.236, 0.0], [0.0, 0.0, 17.0]], "empty": ["W 3.17 0.02 -0.01", "S 4.71 -0.87 1.56", "S -2.96 1.71 1.44", "S -3.17 1.83 -1.69", "S 1.16 -0.67 0.84", "W -1.57 2.78 -0.19", "S 0.06 1.61 -1.25", "S -1.55 4.51 1.47", "S -1.60 4.61 -1.67", "W 1.62 2.80 -0.10", "S 3.09 1.85 1.53", "S 3.17 1.78 -1.62", "S 1.56 4.56 1.51", "S 1.63 4.58 -1.64", "W -1.62 -2.80 -0.10", "S -0.05 -3.60 1.53", "S 0.05 -3.64 -1.62", "W 1.57 -2.75 -0.01", "S -3.17 -3.63 1.51", "S -3.15 -3.70 -1.64", "S -4.68 -0.91 1.47", "S -4.79 -0.91 -1.67", "W -3.19 -0.04 -0.19", "S -1.36 -0.86 -1.25"], "landing_from_above": ["Ta -0.62 0.36 0.23", "W 3.17 0.02 0.07", "S 4.73 -0.87 1.62", "S -2.61 1.51 1.45", "S -3.18 1.83 -1.71", "S 1.31 -0.76 1.20", "W -1.52 2.85 -0.23", "S 0.04 1.74 -1.64", "S -1.54 4.53 1.44", "S -1.59 4.68 -1.75", "W 1.54 2.75 -0.09", "S 3.07 1.87 1.55", "S 3.13 1.75 -1.58", "S 1.52 4.54 1.49", "S 1.61 4.56 -1.64", "W -1.61 -2.71 -0.09", "S -0.09 -3.60 1.55", "S 0.05 -3.59 -1.58", "W 1.57 -2.76 0.07", "S -3.18 -3.59 1.49", "S -3.15 -3.67 -1.64", "S -4.70 -0.93 1.44", "S -4.85 -0.97 -1.75", "W -3.22 -0.11 -0.23", "S -1.49 -0.91 -1.64"], "landing_from_below": ["Ta -0.07 0.04 -0.19", "W 3.08 0.01 0.03", "S 4.68 -0.86 1.59", "S -2.94 1.70 1.44", "S -3.16 1.83 -1.68", "S 1.38 -0.80 1.52", "W -1.50 2.69 -0.18", "S 0.06 1.79 -1.79", "S -1.53 4.46 1.46", "S -1.59 4.56 -1.67", "W 1.52 2.71 -0.12", "S 3.07 1.85 1.52", "S 3.15 1.78 -1.60", "S 1.54 4.50 1.48", "S 1.61 4.55 -1.65", "W -1.59 -2.68 -0.12", "S -0.07 -3.59 1.52", "S 0.04 -3.61 -1.59", "W 1.53 -2.67 0.03", "S -3.13 -3.58 1.48", "S -3.14 -3.67 -1.65", "S -4.62 -0.90 1.46", "S -4.75 -0.90 -1.67", "W -3.07 -0.04 -0.18", "S -1.52 -0.95 -1.79"], "top_of_the_path": ["Ta -0.53 0.39 0.23", "W 3.14 -0.01 0.07", "S 4.72 -0.87 1.62", "S -2.57 1.51 1.46", "S -3.18 1.82 -1.71", "S 1.31 -0.78 1.30", "W -1.53 2.85 -0.26", "S 0.04 1.79 -1.68", "S -1.55 4.53 1.42", "S -1.60 4.69 -1.76", "W 1.53 2.75 -0.10", "S 3.04 1.86 1.54", "S 3.12 1.74 -1.58", "S 1.51 4.55 1.47", "S 1.61 4.57 -1.65", "W -1.59 -2.70 -0.08", "S -0.08 -3.62 1.55", "S 0.05 -3.60 -1.58", "W 1.56 -2.75 0.07", "S -3.17 -3.59 1.49", "S -3.13 -3.66 -1.63", "S -4.67 -0.93 1.46", "S -4.81 -0.96 -1.73", "W -3.18 -0.12 -0.21", "S -1.42 -0.88 -1.62"]}, "run_times": ["relaxation with r²SCAN+rVV10 in our DFT code (3 atoms): 5 s on 8 vCPUs (AMD EPYC).", "starting structures, relaxed by the learned potential PET-MAD-S 1.6 (77 atoms): 60 s on 4 vCPUs (AMD EPYC).", "r²SCAN+rVV10 relaxations in our DFT code, with searches for lower electronic states, 30 runs (77 to 78 atoms): 67 to 860 s each on 16 vCPUs (AMD EPYC, AMD EPYC 9755, Intel Xeon).", "a search for resting places and paths, by the learned potential PET-MAD-S 1.6 (78 atoms): 219 s on 8 vCPUs (AMD EPYC).", "r²SCAN+rVV10 climbing elastic band in our DFT code, with a search for lower electronic states at its top (78 atoms): 494 s on 16 vCPUs (AMD EPYC).", "single points in our DFT code, with searches for lower electronic states, by r²SCAN+rVV10, rev-vdW-DF2, RPBE, 5 runs (1 to 78 atoms): 50 to 1,336 s each on 16 vCPUs (AMD EPYC, Intel Xeon).", "HSE06+rVV10 single point in our DFT code, started from r²SCAN+rVV10's, with searches for lower electronic states, 3 runs (78 atoms): 1,242 to 1,786 s each on 16 vCPUs (Intel Xeon).", "single points in our DFT code, with searches for lower electronic states, by r²SCAN+rVV10 (77 atoms): 230 s on 16 vCPUs (Intel Xeon).", "HSE06+rVV10 single point in our DFT code, started from r²SCAN+rVV10's, with searches for lower electronic states, 2 runs (1 to 77 atoms): 14 to 36 s each on one H200.", "r²SCAN+rVV10 relaxation of the solid metal in our DFT code (1 atoms): 18 s on 8 vCPUs (AMD EPYC)."]}